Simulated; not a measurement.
{"fragment": "RuCl2(CO)", "formula": "RuCOCl2", "face": "RuAl(100)", "about": "Part of a network of reactions for the thermal atomic layer deposition of RuAl on itself. The slab was cut from the crystal at rev-vdW-DF2's lattice (a = 2.993 Å), and is 8.8 Å thick, with its lowest 57% of atoms held and Al outermost. In rev-vdW-DF2 it had the lowest surface energy of 8 endings of 5 low-index faces that aren't polar, each in its smallest cell, at chemical potentials midway between those of the film's equilibria with its two neighbouring solids. In rev-vdW-DF2's tests of this slab with Cl, CO and an adatom, a finer k-mesh than the energies' moved an energy of adsorption by up to 0.02 eV (0.9%), a wider cell (where the site was the same) by 0.02 eV (0.9%), and more held layers by 0.02 eV (1.2%), where the percentages are of those energies' mean size.", "method": "Plane-wave PAW DFT. rev-vdW-DF2 made the structures and vibrations, from starts that learned potentials proposed, and r²SCAN+rVV10, optB88-vdW and RPBE are single points on those structures. optB88-vdW is close kin to rev-vdW-DF2, so their agreement shows little, and RPBE has no dispersion, so it binds large fragments too weakly. A star marks what is adsorbed. Each fragment is alone in its cell on a clean face, where a film that grows is crowded and rough. Energies are electronic, with no zero-point energy unless they say so. The slab is Al48Ru36, with its lowest 48 atoms held, in a cell of 1.07 nm² by 25 Å, with a dipole correction. Its k-mesh is 2×2 shifted for structures and 3×3 for energies, which are extrapolated from a Gaussian smearing of 0.2 eV. Each energy had a search for lower electronic states. rev-vdW-DF2's also tested for a magnet, and the other methods have spin only where it found one. Free molecules and solids were relaxed in rev-vdW-DF2 too, in cells and meshes of their own, and each method has one cutoff for them and the slab. Atoms count as bonded within 1.22 times the sum of their covalent radii plus 0.1 Å, and hollows of different stacking aren't told apart. Wavenumbers are with the slab held still, so by the reduced mass the stretch of a bond to one of its atoms is too low, by up to about half where that atom is much the lighter.", "search": "The learned potential PET-MAD relaxed 112 starts, which were made by docking it at random sites. It then tried 96 changes to the lowest. Another learned potential relaxed 144 more starts. DFT relaxed 2 of the proposed structures.", "known_errors": ["Against 9 binding energies of H, O and small molecules on Ru, Rh and Ir, derived from measurements, the mean absolute error was 0.33 eV (29% of the mean size) in rev-vdW-DF2, 0.49 (43%) in r²SCAN+rVV10, 0.33 (29%) in optB88-vdW and 0.29 (25%) in RPBE. In rev-vdW-DF2, all of them were too strong. RPBE's error is mostly that of NH₃ and two alkanes, which it binds too weakly or not at all. In rev-vdW-DF2, 7 differences between them of over 0.2 eV (0.61 on average) were 25% off, and 100% had the right sign. So rev-vdW-DF2 missed our pass mark (0.2 eV and 25%, with differences under 50% off and 85% right in sign). Trends between faces are barely tested. No measured case had a halogen, a precursor or a large ligand, or was on Mo or a compound.", "In all 26 whole reactions that were checked against tabulated enthalpies (of metal halides, carbonyls and RuO₄), all four methods put the way from the gaseous precursor to the film too far uphill, by a mean 1.6 to 1.9 eV a molecule (47% to 57% of the mean size). Their spread doesn't show this error, and how it's shared among the steps is unknown.", "A random 75 early fragments were searched again, about three times as hard and from another seed. In rev-vdW-DF2 that found a state over 0.1 eV lower (3% of a mean formation energy) in 6 of them, by at most 0.8 eV. The larger ones among them had had about 50 to 65 starts on PET-MAD, where later ones have 112."], "first_starts_that_became_something_else_on_PET-MAD": {"RuCl(CO)* + Cl*": 20}, "formation_energy_eV": {"reaction": "Ru(solid) + CH4(g) + H2O(g) + 2 HCl(g) → RuCl2(CO)* + 4 H2(g)", "rev-vdW-DF2": -1.56, "r²SCAN+rVV10": -1.34, "optB88-vdW": -1.94, "RPBE": -0.76, "range": "1.18 eV, 84% of their mean size (0.60 eV without RPBE)", "signs": "agree"}, "in_rev-vdW-DF2": {"bonded": "Ru to 3 Al; C to 1 Al; O to 1 Al; Cl to 1 Al (×2)", "bonds_to_the_slab_Å": {"Ru1–Al(s)": [2.41, 2.44, 3.14], "C2–Al(s)": [2.43], "O3–Al(s)": [2.04], "Cl4–Al(s)": [2.27], "Cl5–Al(s)": [2.28]}, "own_bonds_Å": {"Ru1–C2": 1.78, "C2–O3": 1.24, "Ru1–Cl4": 2.68, "Ru1–Cl5": 2.58}, "bader_charge_e": -2.89, "bader_charges_e": {"Ru1": -0.45, "C2": 0.45, "O3": -1.33, "Cl4": -0.79, "Cl5": -0.78}, "work_function_eV": {"clean": 3.36, "with_it": 4.61}, "largest_move_of_a_slab_atom_Å": 0.18, "poses_and_their_eV_above_it_on_the_structures_mesh": [["Ru to 3 Al; C to 1 Al; O to 1 Al; Cl to 1 Al (×2)", 0.0], ["Ru to 3 Al; C to 1 Al; O to 1 Al; Cl to 1 Al (×2)", 0.02]], "structure_Å": "Ru1 0.00 0.00 1.84; C2 1.18 -1.33 1.99; O3 1.96 -2.28 1.98; Cl4 -2.61 -0.23 2.42; Cl5 -0.62 2.44 2.42; Al(s) -2.66 0.07 0.17; Al(s) 1.53 0.93 0.17; Al(s) -0.26 -1.59 0.05; Al(s) 2.28 -3.15 0.16; Al(s) -0.98 2.61 0.18"}, "run_times": ["a search for a fragment's poses with the learned potential PET-MAD (89 atoms): 425 s on 16 vCPUs (Intel Xeon).", "relaxations with a learned potential, and not DFT (89 atoms): 22 s on one shared H100.", "rev-vdW-DF2 relaxation of a slab, 3 runs (84 to 89 atoms): 28 to 151 s each on 16 vCPUs (AMD EPYC, Intel Xeon).", "rev-vdW-DF2 single point on a slab, with a search for lower electronic states, 3 runs (84 to 89 atoms): 19 to 249 s each on 16 vCPUs (AMD EPYC).", "r²SCAN+rVV10 single point on a slab, with a search for lower electronic states, 2 runs (84 to 89 atoms): 89 to 499 s each on 16 vCPUs (AMD EPYC, Intel Xeon).", "optB88-vdW single point on a slab, with a search for lower electronic states, 2 runs (84 to 89 atoms): 41 to 42 s each on 16 vCPUs (AMD EPYC).", "RPBE single point on a slab, with a search for lower electronic states, 2 runs (84 to 89 atoms): 21 to 92 s each on 16 vCPUs (AMD EPYC, Intel Xeon).", "rev-vdW-DF2 force constants of an adsorbate by finite differences in the DFT code (89 atoms): 347 s on 16 vCPUs (AMD EPYC)."]}